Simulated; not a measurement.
{"formula": "CsRbNa2Cl4", "space_group": "P2/m", "property": "spin–orbit splittings at the band edges", "method": {"name": "r²SCAN with spin–orbit coupling", "program": "dft", "known_error": "In our tests on 11 semiconductors with no atom heavier than tellurium, r²SCAN's split-off energies were typically 5% under the measured ones (in Carrier and Wei, arXiv:cond-mat/0403409), while its gaps are usually too narrow, and its spin splittings have had only one test against measurement (Sakano et al., arXiv:1205.3005)."}, "notes": ["The bands, and so the gap, were made self-consistent with spin–orbit coupling, with no atom moved.", "The crystal has an inversion, which with time reversal keeps every level twofold, so no band's spins are split.", "The remaining notes are on the crystal's structure and ground state.", "The gap of a halide in r²SCAN+rVV10 is typically 25 to 35% too narrow, by our tests."], "caution": "Some of these results are doubtful; see the notes after them.", "structure": {"cell": {"a": 7.382, "b": 4.251, "c": 7.786, "beta": 108.37}, "sites": [["Cs", "1a", 0, 0, 0], ["Rb", "1e", 0.5, 0.5, 0], ["Na", "1f", 0, 0.5, 0.5], ["Na", "1g", 0.5, 0, 0.5], ["Cl", "2m", 0.2426, 0, 0.7056], ["Cl", "2n", 0.2741, 0.5, 0.3012]], "relaxed_in": "r²SCAN+rVV10", "starting_structure": "a calculated one from the Alexandria database"}, "values": {"r²SCAN_gap_without_the_coupling_eV": 5.4, "r²SCAN_gap_with_the_coupling_eV": 5.38, "valence_top_at": "Γ", "conduction_bottom_at": "Γ", "valence_spin_splitting_meV": 0, "valence_spin_splitting_coefficient_α_eV_Å": 0, "conduction_spin_splitting_meV": 0, "conduction_spin_splitting_coefficient_α_eV_Å": 0}, "ground_state": {"method": "r²SCAN+rVV10", "program": "dft", "energy_above_hull_meV_per_atom": 62, "magnetic_order": "none"}, "notes_on_the_results": {"notes": ["Without the coupling, the valence edge at Γ has three levels within 127 meV. With it, the second pair of levels there lies 106 meV lower than the first, and the third 217 meV lower. The closest fit to one threefold level has a split-off energy of 138 meV. That doesn't count as a value, since without the coupling another level lies only 277 meV beyond them, and may be among those pairs.", "Without the coupling, the conduction edge isn't a threefold level that lies clear of the other bands, so it gets no split-off energy."]}, "run_times": {"this_property": ["r²SCAN single point, 2 runs (8 atoms): 9 s (48 k-points) and 16 s (168 k-points) on 4 vCPUs (Intel Xeon).", "r²SCAN single point with band energies, 2 runs (8 atoms, 48 k-points): 10 s (bands at 15 k-points) and 19 s (bands at 108 k-points) on 4 vCPUs (Intel Xeon).", "r²SCAN+SOC single point with band energies (8 atoms, 48 k-points, with a search for the band edges over many further k-points): 9 s on 16 vCPUs (Intel Xeon).", "Together these used 6.0 vCPU-minutes."]}}